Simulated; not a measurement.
{"formula": "CsSCN", "space_group": "Pnma", "property": "the elastic constants, and the bulk, shear and Young's moduli", "method": {"name": "small strains, starting from the crystal as relaxed in vdW-DF-cx", "program": "VASP 6.6.1", "run_in": "vdW-DF-cx", "as_run": ["VASP strained the relaxed crystal, in vdW-DF-cx."], "in_general": "The cell is strained slightly along each independent direction, its atoms are relaxed, and the elastic constants are read from the stresses, in the ground state's own method and magnetic order. The moduli are Hill's means for a dense polycrystal at 0 K. They say how a perfect crystal gives at first, and nothing of when it yields or breaks. Our DFT code, VASP or ABINIT gives the forces and stresses, and our own scripts fit the constants to them. Outside our DFT code they also relax the atoms, and they correct VASP's stress for its cutoff."}, "notes": ["VASP strained the relaxed crystal, in vdW-DF-cx."], "caution": "Some of these results are doubtful; see the notes after them.", "values": {"bulk_modulus_in_GPa": 13, "shear_modulus_in_GPa": 5, "Young's_modulus_in_GPa": 13}, "structure": {"cell": {"a": 7.933, "b": 6.223, "c": 8.339}, "sites": [["Cs", "4c", 0.1777, 0.25, 0.1075], ["C", "4c", 0.1703, 0.25, 0.5601], ["N", "4c", 0.2856, 0.25, 0.4688], ["S", "4c", 0.0156, 0.25, 0.6904]], "relaxed_in": "vdW-DF-cx", "starting_structure": "a calculated one from the Materials Project"}, "notes_on_the_results": {"notes": ["Elastic constants in GPa (atoms relaxed under strains of about 1%, x along a and y in the plane of a and b): C₁₁ = 17.7, C₁₂ = 5.6, C₁₃ = 14.3, C₂₂ = 23.7, C₂₃ = 4.3, C₃₃ = 28.0, C₄₄ = 2.1, C₅₅ = 8.9, C₆₆ = 3.4.", "A polycrystal, by Hill's mean: bulk modulus 12.8 GPa, shear modulus 5.0 GPa, Young's modulus 13.2 GPa, Poisson's ratio 0.33. The crystal is so anisotropic that the mean is only a rough guide, since Reuss's and Voigt's bounds put the shear modulus between 4.0 and 5.9 GPa."]}, "run_times": {"this_calculation": ["The learned potential PET-OMat, finite-difference Hessian to precondition DFT's relaxation, 7 runs (16 atoms): 9 to 15 s each on 4 vCPUs (Intel Xeon), summing to 77 s.", "VASP, vdW-DF-cx relaxation in a fixed cell for the elastic constants, 7 runs (16 atoms, 48 k-points): from 1.8 min (2 steps) to 5.3 min (5 steps) on 32 vCPUs, summing to 27 min.", "Together these used 14 vCPU-hours."]}}